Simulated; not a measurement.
{"property": "formation energy and charge levels of a defect in a 2D semiconductor or insulator", "host": "monolayer WSe₂ (2H)", "formula": "WSe2", "defect": "La on a site of Se", "symbol": "La_Se", "series": ["Atoms on a site of Se, in monolayer WSe₂, with what is put in changing", "Monolayers with La on the site of an anion, with the host changing"], "method": "Plane-wave PAW DFT in our DFT code, on a free-standing monolayer that repeats only in its plane, with no symmetry and no vibrations. r²SCAN+rVV10 made 68 rough relaxations in a cell of 48 sites at one k-point, from different sites, remade bonds, random moves and net spins, and from the lowest neutral shapes among 120 relaxations in a learned potential. The search had no starts from the learned potential PET-MAD. In 3,051 other cases its starts gave a neutral form over 0.1 eV (4% of a typical gap) below the other first starts' in 1.0%, and such a form of another defect in 2.4%. That test covered only neutral states. r²SCAN+rVV10 relaxed the lowest few at each charge in the main cell of 108 sites at Γ, and HSE06, which has no dispersion here, relaxed the lowest few of those, and each charge's shape at the next. r²SCAN+rVV10 also tried HSE06's lowest. rev-vdW-DF2 relaxed only r²SCAN+rVV10's lowest, or failing that HSE06's. Each of these three functionals has its own lattice, which is held. Forces were brought under 0.025 eV/Å. The charges from −2 to +2 were tried. The screened hybrid is a single point on HSE06's structure. It is r²SCAN with a share of exact exchange that follows the sheet's calculated screening, from 6% at short range to 100% at long range. Spin–orbit coupling is only in the values that name it, which are single points with any moment along the normal. Each listed charge's lowest state in the main cell was tested by our DFT code's search for lower electronic states. A charged cell is corrected to a lone defect by our own form of the dielectric-slab correction (after Komsa and others, Phys. Rev. X 4, 031044), with r²SCAN+rVV10's static polarisabilities and the far atoms' potentials.", "lab_check_and_known_error": "This kind missed its lab check for levels, sites and ionisation energies, and passed it for the type of doping. The levels were measured by tunnelling in Mo and W dichalcogenides on substrates, while these sheets are free, and are themselves uncertain by 0.1 to 0.35 eV. With spin–orbit shifts added, HSE06's one-electron levels missed 21 measured depths by 0.30 eV on average (14% of the gap, against a mark of 10%), mostly by being shallower, and ordered 87% of clearly different pairs rightly. Its charge transition levels missed 12 by 0.29 eV (15%), the screened hybrid's by 0.27 (14%), and both ordered only 55% rightly. HSE06 had the measured type of doping in 24 of 26 cases, and the site, shape or spin in 10 of 14, some of them measured on thicker crystals, and two hosts' ionisation energies missed by 3% on average. Before doubtful measurements were set aside those were 25 of 29, 10 of 15 and, for three hosts, 6%. No formation energy was checked against a measurement. In r²SCAN+rVV10, and mostly in Mo and W dichalcogenides, a cell about twice as large moved formation energies and levels by 0.02 eV on average (under 1% of the mean energy or gap), though a shallow carrier's can move by 0.2. In that functional VASP repeated 49 formation energies to 0.02 eV on average (0.7% of their mean size), and 99 levels to under 0.01 eV (0.3% of the gap). In 59 cases from across this kind, a search with three times the starts found an HSE06 state that was over 0.1 eV lower (4% of a typical gap) at 10 of 195 charges, by up to 0.85 eV, though at none in a Mo or W dichalcogenide.", "definitions": "A defect counts as named while its guests stay near their sites and no other atom leaves its own by most of a bond. Other defects of the same atoms, such as swaps, weren't searched in full. Charge transition levels are thermodynamic, between the lowest shapes and spins found at each charge, and include the weakly screened energy of charging a sheet in vacuum. Of the band gaps, only the screened hybrid's and G₀W₀'s have that energy too, so a level just beyond another method's edge (a negative depth) can be inside a free sheet's gap. The screened hybrid's depths can be a few tenths of an eV too large, as its gap is mostly wider than G₀W₀'s and lacks spin–orbit coupling. A substrate or a dielectric would narrow the gap, and make donors and acceptors shallower. A carrier spreads over the cell if its mean weight on the outer half of the atoms is over 60% of that on all. A charge that is only such a carrier isn't counted, and a method that doesn't hold a charge has no value for its levels. A defect that is positive at mid-gap acts as a donor, and one that is negative as an acceptor, while a neutral one may still be a deep trap. There two charges are given where a level lies within 0.1 eV, and a neutral defect's spread carrier counts as given up. The screening length is 2π times the in-plane polarisability. One-electron levels are Kohn–Sham eigenvalues above that method's valence band, aligned by the far atoms with no charge correction. They're among the ten bands on either side of the last filled one, less those that spread over the cell. Without spin or spin–orbit coupling each holds two electrons. HSE06's solid reservoirs have r²SCAN+rVV10's cells, which are scaled to its own minimum unless they hold layers, chains or molecules. In a limit that is rich in one of the host's elements, the monolayer sets the other's, and no further compound is considered. A method in which the monolayer is unstable against its elements has no such limits. Heights count from the bent sheet, and nearest atoms are in Å from the defect's middle, with z along the normal. Moments are Hirshfeld's. A small v is a vacancy.", "notes": ["In r²SCAN+rVV10 the level to the charge +2 lies well inside the valence band, and isn't listed.", "At the charge -2, r²SCAN+rVV10 didn't hold a further electron at the defect."], "host_values": {"lattice_constants_Å": {"HSE06": [3.287], "r²SCAN+rVV10": [3.299], "rev-vdW-DF2": [3.304]}, "bonds_in_HSE06_Å": {"W–Se": [2.52]}, "band_gap_eV": {"HSE06": 2.08, "screened hybrid": 2.58, "r²SCAN+rVV10": 1.7, "rev-vdW-DF2": 1.6, "r²SCAN+rVV10 with spin–orbit coupling": 1.41, "G₀W₀ from r²SCAN, on HSE06's structure": 2.35}, "valence_band_from_the_vacuum_eV": {"HSE06": -5.47, "screened hybrid": -5.77, "r²SCAN+rVV10": -5.34, "rev-vdW-DF2": -5.31, "r²SCAN+rVV10 with spin–orbit coupling": -5.09}, "static_screening_length_in_r²SCAN+rVV10_Å": 44.1, "formation_energy_eV_per_formula_unit": {"HSE06": -1.94, "r²SCAN+rVV10": -1.62, "rev-vdW-DF2": -1.48}}, "formation_energy_when_neutral_eV": {"from double-hcp La and solid Se (P3_121)": {"HSE06": 1.26, "r²SCAN+rVV10": 1.15, "rev-vdW-DF2": 1.27}, "on the two limits": "They are lower bounds, since a guest's own compounds with the host's elements may form first, which can raise them by several eV.", "W-rich, with La from double-hcp La": {"HSE06": 0.28, "r²SCAN+rVV10": 0.34, "rev-vdW-DF2": 0.53}, "Se-rich, with La from double-hcp La": {"HSE06": 1.26, "r²SCAN+rVV10": 1.15, "rev-vdW-DF2": 1.27}}, "charge_with_the_Fermi_level_at_mid_gap": {"HSE06": "0", "screened hybrid": "0", "r²SCAN+rVV10": "0", "rev-vdW-DF2": "0"}, "charges_stable_within_the_gap": {"HSE06": [1, 0, -1], "screened hybrid": [1, 0, -1]}, "charge_transition_levels": [{"transition": "(+1/0)", "from_the_vacuum_eV": {"HSE06": -4.96, "screened hybrid": -4.96, "r²SCAN+rVV10": -4.98, "rev-vdW-DF2": -5.07, "r²SCAN+rVV10 with spin–orbit coupling": -4.95}, "above_the_valence_band_eV": {"HSE06": 0.51, "screened hybrid": 0.81, "r²SCAN+rVV10": 0.37, "rev-vdW-DF2": 0.24, "r²SCAN+rVV10 with spin–orbit coupling": 0.14}, "below_the_conduction_band_eV": {"HSE06": 1.57, "screened hybrid": 1.77, "r²SCAN+rVV10": 1.33, "rev-vdW-DF2": 1.36, "r²SCAN+rVV10 with spin–orbit coupling": 1.27}}, {"transition": "(0/-1)", "from_the_vacuum_eV": {"HSE06": -3.94, "screened hybrid": -3.94, "r²SCAN+rVV10": -3.97, "rev-vdW-DF2": -4.07, "r²SCAN+rVV10 with spin–orbit coupling": -3.95}, "above_the_valence_band_eV": {"HSE06": 1.53, "screened hybrid": 1.83, "r²SCAN+rVV10": 1.38, "rev-vdW-DF2": 1.24, "r²SCAN+rVV10 with spin–orbit coupling": 1.14}, "below_the_conduction_band_eV": {"HSE06": 0.54, "screened hybrid": 0.75, "r²SCAN+rVV10": 0.32, "rev-vdW-DF2": 0.36, "r²SCAN+rVV10 with spin–orbit coupling": 0.27}}], "agreement_of_the_methods": "HSE06, r²SCAN+rVV10 and rev-vdW-DF2 agree on the sign of the formation energy from the elements, and span 0.12 eV, or 9% of the largest. HSE06, screened hybrid, r²SCAN+rVV10 and rev-vdW-DF2 agree on its charge at mid-gap. From the vacuum, the 4 functionals' (+1/0) levels span 0.11 eV, or 5% of HSE06's gap. From the vacuum, the 4 functionals' (0/-1) levels span 0.13 eV, or 6% of HSE06's gap.", "states": [{"charge": 1, "method": "HSE06", "net_spin_μB": 2, "structure": "One La lies 0.82 Å outwards from a site of Se, with 3 W at 3.14 Å and 6 Se at 3.27 Å.", "largest_moments_μB": ["La 0.46", "W 0.40", "W 0.40", "W 0.40"], "Bader_charges_e": ["La +1.54"], "one_electron_levels_in_the_gap_eV": {"HSE06": ["0.09 (×2): up, filled, 62% on W, 27% on Se, 11% on La", "1.97: up, empty, 44% on W, 40% on Se, 15% on La", "1.14 (×2): down, empty, 53% on W, 25% on Se, 21% on La", "2.03: down, empty, 45% on W, 41% on Se, 14% on La"], "r²SCAN+rVV10 with spin–orbit coupling": ["0.55: empty", "0.61: empty", "1.32: empty", "1.37: empty"]}, "charge_correction_eV": 0.88, "nearest_atoms": ["La 0.00 0.00 2.38", "W 0.00 -1.82 -0.18", "W -1.58 0.91 -0.18", "W 1.58 0.91 -0.18", "Se -1.59 2.75 1.58", "Se 1.59 -2.75 1.58", "Se 3.17 -0.01 1.58", "Se 1.58 2.75 1.58", "Se -3.18 -0.01 1.58", "Se -1.60 -2.75 1.58", "Se 0.00 0.00 -1.90"], "next_states_found": [{"higher_by_eV": {"HSE06": 0.07}, "net_spin_μB": 0, "structure": "One La lies 0.83 Å outwards and 0.29 Å sideways from a site of Se, with 5 W at 3.04, 3.22 (×2) and 4.38 (×2) Å and 6 Se at 3.08 (×2), 3.23 (×2) and 3.56 (×2) Å."}, {"higher_by_eV": {"HSE06": 0.11}, "net_spin_μB": 0, "structure": "One La lies 0.82 Å outwards from a site of Se, with 3 W at 3.14 (×2) and 3.16 Å and 6 Se at 3.27 (×3) and 3.28 (×3) Å. Its moments are opposed (a broken-symmetry state), so this isn't a true gap between multiplets."}]}, {"charge": 0, "method": "HSE06", "net_spin_μB": 1, "structure": "One La lies 0.74 Å outwards and 0.12 Å sideways from a site of Se, with 5 W at 3.05, 3.11 (×2) and 4.42 (×2) Å and 6 Se at 3.19 (×2), 3.25 (×2) and 3.38 (×2) Å.", "largest_moments_μB": ["W 0.34", "W 0.32", "La 0.22", "W -0.08"], "Bader_charges_e": ["La +1.41"], "one_electron_levels_in_the_gap_eV": {"HSE06": ["0.44 (×2): up, filled, 57% on W, 26% on Se, 17% on La", "0.56: down, filled, 56% on W, 25% on Se, 19% on La", "1.47: down, empty, 54% on W, 26% on Se, 21% on La"], "r²SCAN+rVV10 with spin–orbit coupling": ["0.25: filled", "0.29: filled", "0.38: filled", "0.88: empty"]}, "nearest_atoms": ["La 0.00 0.00 2.31", "W -1.55 1.08 -0.16", "W 1.54 1.08 -0.16", "W -0.01 -1.76 -0.18", "Se 3.16 0.12 1.59", "Se -3.17 0.12 1.59", "Se 1.59 -2.66 1.59", "Se -1.60 -2.66 1.59", "Se -1.58 2.90 1.59", "Se 1.57 2.90 1.59", "Se 0.00 0.11 -1.87"]}, {"charge": -1, "method": "HSE06", "net_spin_μB": 0, "structure": "One La lies 0.67 Å outwards from a site of Se, with 3 W at 3.04 Å and 6 Se at 3.26 Å.", "Bader_charges_e": ["La +1.29"], "one_electron_levels_in_the_gap_eV": {"HSE06": ["0.86 (×2): filled, 56% on W, 25% on Se, 19% on La"], "r²SCAN+rVV10 with spin–orbit coupling": ["0.64 (×2): filled", "0.69 (×2): filled"]}, "charge_correction_eV": 0.67, "nearest_atoms": ["La 0.00 0.00 2.24", "W -1.62 0.93 -0.16", "W 0.00 -1.87 -0.16", "W 1.62 0.93 -0.16", "Se 1.60 -2.76 1.59", "Se 1.59 2.77 1.59", "Se -3.20 -0.01 1.59", "Se -1.59 2.77 1.59", "Se 3.19 -0.01 1.59", "Se -1.60 -2.76 1.59", "Se 0.00 0.00 -1.84"]}], "run_times": ["r²SCAN+rVV10 single point in our DFT code (48 atoms): 18 s on 4 vCPUs (AMD EPYC).", "r²SCAN+rVV10 rough relaxations of the search, up to eight in turn, in our DFT code, 16 runs (48 atoms): 102 to 9,862 s each on 4 vCPUs (AMD EPYC 9755).", "relaxations with a learned potential, and not DFT (48 atoms): 3 s on one shared H100.", "r²SCAN+rVV10 single point in our DFT code, 5 runs (108 atoms): 36 to 243 s each on 16 vCPUs (AMD EPYC, AMD EPYC 9755).", "r²SCAN+rVV10 relaxation in our DFT code, 6 runs (108 atoms): 110 to 304 s each on 16 vCPUs (AMD EPYC 9755, Intel Xeon 6975P-C).", "HSE06 single point in our DFT code (108 atoms): 14 s on one H200.", "HSE06 relaxation in our DFT code, 5 runs (108 atoms): 15 to 25 s each on one H100.", "HSE06 search for a lower electronic state in our DFT code, 4 runs (108 atoms): 42 to 94 s each on one H100.", "r²SCAN+rVV10 search for a lower electronic state in our DFT code, 4 runs (108 atoms): 481 to 876 s each on 16 vCPUs (AMD EPYC 9755, Intel Xeon 6975P-C).", "screened hybrid single point in our DFT code (108 atoms): 24 s on one H100.", "screened hybrid single point with a search for a lower electronic state in our DFT code, 3 runs (108 atoms): 47 to 113 s each on one H100.", "rev-vdW-DF2 single point in our DFT code (108 atoms): 27 s on 16 vCPUs (AMD EPYC).", "rev-vdW-DF2 relaxation with a search for a lower electronic state in our DFT code, 3 runs (108 atoms): 106 to 405 s each on 16 vCPUs (AMD EPYC 9755).", "r²SCAN+rVV10 spin–orbit single point in our DFT code (108 atoms): 14 s on one H100.", "r²SCAN+rVV10 spin–orbit single point with a search for a lower electronic state in our DFT code, 3 runs (108 atoms): 22 to 51 s each on one H100."]}